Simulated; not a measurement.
{"formula": "C11H18Cl3N3O3", "space_group": "Pc", "property": "band gap", "method": {"name": "HSE06, without phonons or spin–orbit coupling, but for the values that name the coupling", "program": "dft", "known_error": "In our tests on crystals of molecules or rare-gas atoms, HSE06's gap was 2 to 4.6 eV narrower than our G₀W₀'s and 3.8 narrower than one measured band gap, though 0.3 above one edge of absorption."}, "structure": {"cell": {"a": 7.76, "b": 11.132, "c": 9.4, "beta": 115.07}, "sites": [["C", "2a", 0, 0.0082, 0], ["C", "2a", 0.0318, 0.4805, 0.6049], ["C", "2a", 0.1983, 0.0329, 0.6074], ["C", "2a", 0.4219, 0.292, 0.6047], ["C", "2a", 0.5185, 0.3538, 0.0305], ["C", "2a", 0.5154, 0.073, 0.6241], ["C", "2a", 0.5289, 0.3683, 0.8737], ["C", "2a", 0.5198, 0.2069, 0.4084], ["C", "2a", 0.5544, 0.2002, 0.5804], ["C", "2a", 0.763, 0.2259, 0.691], ["C", "2a", 0.9418, 0.3586, 0.597], ["H", "2a", -0.0057, 0.051, 0.8941], ["H", "2a", 0.1819, 0.4675, 0.6341], ["H", "2a", 0.2762, 0.0024, 0.4295], ["H", "2a", 0.2751, 0.2754, 0.5212], ["H", "2a", 0.3471, 0.2277, 0.7825], ["H", "2a", 0.3705, 0.1898, 0.3313], ["H", "2a", 0.4607, 0.3817, 0.5815], ["H", "2a", 0.5426, 0.4399, 0.0902], ["H", "2a", 0.5519, 0.0687, 0.7498], ["H", "2a", 0.5551, 0.2962, 0.3802], ["H", "2a", 0.6053, 0.009, 0.5983], ["H", "2a", 0.6069, 0.1414, 0.3817], ["H", "2a", 0.629, 0.2918, 0.1045], ["H", "2a", 0.7813, 0.2182, 0.8125], ["H", "2a", 0.8096, 0.4121, 0.7335], ["H", "2a", 0.8543, 0.1592, 0.6716], ["H", "2a", 0.9068, 0.0701, 0.4706], ["H", "2a", 0.9635, 0.4772, -0.0095], ["O", "2a", 0.2385, 0.0653, 0.744], ["O", "2a", 0.6327, 0.4471, 0.8596], ["O", "2a", 0.9743, 0.2792, 0.5202], ["N", "2a", 0.3198, 0.0343, 0.5413], ["N", "2a", 0.4271, 0.291, 0.7606], ["N", "2a", 0.832, 0.3429, 0.6734], ["Cl", "2a", 0.295, 0.2962, 0.0153], ["Cl", "2a", 0.9188, 0.1146, 0.101], ["Cl", "2a", 1.0157, 0.4166, 0.2451]], "relaxed_in": "r²SCAN+rVV10", "starting_structure": "a measured one from the Crystallography Open Database"}, "values": {"band_gap_eV": 5.75, "gap_type": "direct", "valence_top_at": "Γ", "conduction_bottom_at": "Γ", "least_direct_gap_eV": 5.75, "band_gap_with_spin_orbit_eV": 5.75}, "ground_state": {"method": "r²SCAN+rVV10", "program": "dft", "energy_above_hull_meV_per_atom": 241, "band_gap_eV": 4.57, "magnetic_order": "none"}, "notes_on_the_results": {"notes": ["Spin–orbit coupling doesn't change the gap in r²SCAN on this structure, and so is taken not to change HSE06's.", "The remaining notes are on the crystal's structure and ground state.", "Its volume ends 5% smaller than in the measured structure from which it began. The calculation leaves out thermal and zero-point expansion."]}, "run_times": {"this_property": ["HSE06 single point with band energies (76 atoms, 8 k-points, bands at 4 k-points): 47 s on 32 vCPUs (Intel Xeon).", "r²SCAN single point, 2 runs (76 atoms): 12 s (20 k-points) and 31 s (60 k-points) on 16 vCPUs (AMD EPYC).", "r²SCAN single point with band energies, 2 runs (76 atoms, 20 k-points): 29 s (bands at 5 k-points) and 52 s (bands at 68 k-points) on 16 vCPUs.", "r²SCAN+SOC single point with band energies (76 atoms, 20 k-points, with a search for the band edges over many further k-points): 3.3 min on 16 vCPUs (AMD EPYC).", "Together these used 1.8 vCPU-hours.", "Of these, the runs added for a study of the band edges with spin–orbit coupling (methods run: r²SCAN, r²SCAN+SOC) used 86 vCPU-minutes.", "A calculation may also rest on runs that weren't added for it."]}}